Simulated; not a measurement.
{"formula": "Ru2PdAl3", "space_group": "Cmmm", "property": "optical response and colour of a metal", "method": {"name": "r²SCAN", "program": "dft", "known_error": "In our tests on 21 metals, its reflectance near 633 nm missed the measured one by 4 percentage points in the median, but by 19 to 28 in copper, TiN and AuAl₂, and in an earlier test by 38 in VN."}, "notes": ["The spectrum is that of independent particles, without local fields or spin–orbit coupling. The free electrons' damping isn't calculated, but taken as 0.1 eV. The transitions between bands are smeared by 0.1 eV, and their lifetimes, which would smooth peaks and dips, are left out.", "A reflectance is a flat surface's at normal incidence, and the colour is that of its mirror reflection in daylight. They and ε are means over polarisations. The film is free-standing and has that mean ε, and the sunlight is AM1.5G. The sphere is far smaller than the wavelength, and a value for a range is a mean over photon energy.", "The lowest plasmon is taken as the first energy at which ε₁ rises through zero with an ε₂ under 2, or under 5 if that zero is sharp. The strongest peak of energy loss can lie far higher. Over 8 eV ε₁ often grazes zero, so the plasmon can be many eV wide, and another zero could have counted. Its energy hasn't been tested against measurement."], "caution": "The crystal's structure or ground state is in some doubt; see the notes after the results.", "values": {"unscreened_plasma_energy_of_free_electrons_eV": 4.95, "least_unscreened_plasma_energy_over_polarisations_eV": 4.13, "polarisation_of_plasmon_and_onset": "along a", "lowest_plasmon_eV": 20.56, "interband_onset_eV": null, "reflectance_percent": {"450 nm": 46, "550 nm": 48, "633 nm": 48, "650 nm": 48}, "permittivity_at_633_nm": {"ε1": 4.1, "ε2": 18}, "interband_ε2": {"0.5 eV": 23, "0.75 eV": 19, "1 eV": 18, "1.25 eV": 15, "1.5 eV": 14, "2 eV": 18, "3 eV": 12, "5 eV": 6.0}, "colour_CIELAB": {"L*": 75, "a*": 2, "b*": 2, "C*": 3}, "sunlight_absorbed_by_an_opaque_piece_percent": 47, "daylight_through_a_10_nm_film_percent": 28, "width_of_hyperbolic_range_eV": 0.0, "absorption_of_a_small_sphere_in_water_um2_per_um3": {"400 to 700 nm": 16, "700 to 1350 nm": 7.7}, "mean_interband_ε2_from_800_to_2500_nm": 17}, "structure": {"cell": {"a": 4.188, "b": 12.631, "c": 3.048}, "sites": [["Ru", "4i", 0, 0.3383, 0], ["Pd", "2a", 0, 0, 0], ["Al", "2c", 0.5, 0, 0.5], ["Al", "4j", 0, 0.1742, 0.5]], "relaxed_in": "r²SCAN", "starting_structure": "a guess, made by putting other elements into another crystal's structure, and relaxing or resizing it with learned potentials"}, "ground_state": {"method": "r²SCAN", "program": "dft", "energy_above_hull_meV_per_atom": 0, "magnetic_order": "none"}, "notes_on_the_results": {"notes": ["The free electrons' plasma energy is 4.95 eV (5.6 along a, 5.1 along b and 4.1 along c). The plasmon is given for light polarised along a, where the crystal conducts best. That polarisation's ε₁ first rises through zero at 1.48 eV, but with an ε₂ of 11 that is too damped to count as a plasmon. The lowest zero that is sharp, or has little loss, is the plasmon at 20.56 eV.", "Up to 8 eV, the mean ε₂ of the transitions between bands has a local peak of 18 at 2.0 eV. For light polarised along a, the ε₂ of the transitions between bands is already over 1 at 0.3 eV, the lowest energy that is looked at, so no onset is given. A clear window, in which it stays under 1 just above the plasmon, is looked for only where the plasmon lies under 5 eV.", "At 633 nm, depending on the polarisation, it reflects 45% along a, 47% along b and 53% along c, a contrast of 7 points by the unrounded values.", "Between 0.5 and 5 eV, a small sphere of it in water absorbs with its most prominent peak at 4.40 eV, where its cross-section for each volume is 52 μm² per μm³ and ε is −0.49 + 7.0i for the polarisation that absorbs most. The sphere's plasmon needs ε₁ near −3.5 and a small ε₂.", "From 0.72 eV to 1.57 eV, ε₁ is negative for one polarisation and positive for another, and that is the widest of several such stretches. But to count as hyperbolic it has to be larger in size than ε₂ in both, and no such range is 0.05 eV wide. Within that stretch it comes nearest at 1.30 eV, where ε is −5.2 + 13i along a, −6.0 + 14i along b and 7.9 + 18i along c.", "The remaining notes are on the crystal's structure and ground state.", "Learned potentials relaxed some other structures of this formula and put them higher, and DFT didn't calculate them, so one may still be lower."]}, "run_times": {"this_property": ["r²SCAN single point with independent-particle optics (6 atoms, 756 k-points, 378-point k-mesh for the optics, 71 bands, k·p interpolation between the k-points): 55 s on 4 vCPUs (AMD EPYC)."]}}